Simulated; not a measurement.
{"material": "Si₀.₀₉₃₇₅Ge₀.₈₇₅Sn₀.₀₃₁₂₅/Ge on Ge(001)", "family": "junctions of silicon, germanium and tin", "design": {"substrate": "Ge", "face": "001", "first": "Si0.09375Ge0.875Sn0.03125", "second": "Ge"}, "junction": "Si₀.₀₉₃₇₅Ge₀.₈₇₅Sn₀.₀₃₁₂₅/Ge on Ge(001)", "substrate": "Ge", "face": "001", "method": "VASP. Each layer is strained to the substrate's lattice and relaxed in r²SCAN+rVV10. Its band edges are HSE06's, plus the shift that spin–orbit coupling gives the valence edge in r²SCAN. A superlattice of the two, relaxed in r²SCAN, lines them up. An alloy's conduction edge is the centre of its lowest unfolded valley. Its valence edge comes from the centre of its cell's three top levels, split again by the standard three-band formula, with its parents' calculated splitting under this strain and the cell's own strength of spin–orbit coupling.", "check_against_measurements": {"summary": "Against 19 measured junctions on (001), the barrier for holes missed by 0.10 eV on average, which passed narrowly. Most were measured by only one laboratory each, 17 have pure silicon as one side, and only three differ in tin, by up to 10%. The four barriers for electrons all join silicon to alloys with at most 35% germanium, so those in germanium-rich or tin alloys are unchecked, as are junctions of germanium with its tin alloys, the (110) face and the gaps.", "properties": {"barrier for holes": {"bar": "met", "least_change_taken_as_resolved": "0.2 eV"}, "barrier for electrons": {"bar": "missed, with only four measured junctions against the six needed, though those were 0.05 eV off on average", "least_change_taken_as_resolved": "0.2 eV"}}}, "limits": "The atoms are at rest and the interfaces abrupt. Each layer is taken as coherent and uniform, whether or not it could be grown so. This method's gaps are mostly too small, by up to about 0.3 eV in cubic III–V compounds, 0.5 in cubic II–VI ones and 0.9 in ZnO, so it can close a narrow gap that is really open. Against the centre of the top levels in cells of 256 atoms, in r²SCAN without spin–orbit coupling, an alloy's valence edge was mostly within 0.04 eV, but up to 0.12 too low in alloys of very unlike anions, whose highest, partly localised level lay up to 0.18 above it. The small cell also mixes the valleys, so the conduction edge can lie 0.3 eV above the cell's lowest level, and is then uncertain by about 0.1.", "definition": "A barrier is the step in energy that a carrier meets in passing from the first layer into the second, as the mean of the superlattice's two interfaces. For electrons it is the second layer's conduction edge less the first's, and for holes the first layer's valence edge less the second's.", "barriers_eV": {"HSE06": {"electrons": 0.009, "holes": -0.025}, "HSE06 with spin–orbit coupling": {"electrons": 0.009, "holes": -0.025}}, "alignment_as_calculated": "of type II, with electrons in the first layer and holes in the second, whose edges lie 0.71 eV apart, though its smaller barrier is near enough to zero for the method's error to change the type", "first_layer": {"material": "Si0.09375Ge0.875Sn0.03125", "cell": "one special quasirandom structure of 32 atoms", "unstrained_a_by_Vegards_law_A": 5.657, "mean_strain_in_plane_percent": -0.12, "strain_along_growth_axis_percent": 0.08, "mean_tensile_stress_in_plane_GPa": -0.2, "mean_bond_lengths_A": {"Ge–Ge": 2.448, "Ge–Sn": 2.569, "Si–Ge": 2.413, "Si–Si": 2.366}, "band_gap_eV": {"HSE06": 0.827, "HSE06 with spin–orbit coupling": 0.732}, "HSE06_valleys_above_conduction_edge_eV": {"L": [0.02, 0.01, 0.03, 0.0], "Δ": [0.16, 0.17, 0.15], "Γ": [0.18], "X": [0.29, 0.29, 0.28]}, "splitting_of_top_two_valence_bands_from_its_parents_under_this_strain_eV": 0.012, "small_cells_own_highest_level_above_the_valence_edge_eV": 0.009, "structure_before_relaxing": {"cell_A": [[7.99, 0.0, 0.0], [0.0, 7.99, 0.0], [0.0, 0.0, 11.327]], "symbols": ["Si", "Ge", "Ge", "Ge", "Ge", "Ge", "Ge", "Si", "Ge", "Ge", "Ge", "Ge", "Ge", "Ge", "Ge", "Ge", "Ge", "Ge", "Ge", "Ge", "Ge", "Ge", "Ge", "Ge", "Ge", "Si", "Ge", "Ge", "Ge", "Sn", "Ge", "Ge"], "positions_A": [[0.0, 0.0, 0.708], [1.998, 0.0, 2.124], [1.998, 1.998, 3.54], [0.0, 1.998, 4.956], [0.0, 0.0, 6.372], [1.998, 0.0, 7.787], [1.998, 1.998, 9.203], [0.0, 1.998, 10.619], [0.0, 3.995, 0.708], [1.998, 3.995, 2.124], [1.998, 5.993, 3.54], [0.0, 5.993, 4.956], [0.0, 3.995, 6.372], [1.998, 3.995, 7.787], [1.998, 5.993, 9.203], [0.0, 5.993, 10.619], [3.995, 0.0, 0.708], [5.993, 0.0, 2.124], [5.993, 1.998, 3.54], [3.995, 1.998, 4.956], [3.995, 0.0, 6.372], [5.993, 0.0, 7.787], [5.993, 1.998, 9.203], [3.995, 1.998, 10.619], [3.995, 3.995, 0.708], [5.993, 3.995, 2.124], [5.993, 5.993, 3.54], [3.995, 5.993, 4.956], [3.995, 3.995, 6.372], [5.993, 3.995, 7.787], [5.993, 5.993, 9.203], [3.995, 5.993, 10.619]]}, "structure_after_relaxing": {"cell_A": [[7.99, 0.0, 0.0], [0.0, 7.99, 0.0], [0.0, 0.0, 11.323]], "symbols": ["Si", "Ge", "Ge", "Ge", "Ge", "Ge", "Ge", "Si", "Ge", "Ge", "Ge", "Ge", "Ge", "Ge", "Ge", "Ge", "Ge", "Ge", "Ge", "Ge", "Ge", "Ge", "Ge", "Ge", "Ge", "Si", "Ge", "Ge", "Ge", "Sn", "Ge", "Ge"], "positions_A": [[0.015, 0.026, 0.707], [1.965, 0.005, 2.093], [1.994, 1.977, 3.509], [0.012, 1.985, 4.924], [-0.004, 0.0, 6.367], [1.994, 0.004, 7.791], [1.966, 1.996, 9.233], [0.011, 1.96, 10.668], [-0.026, 3.967, 0.71], [1.994, 3.991, 2.118], [1.989, 6.015, 3.502], [0.012, 6.006, 4.924], [0.084, 3.995, 6.291], [1.988, 3.989, 7.788], [1.992, 5.992, 9.208], [0.013, 6.031, 10.668], [3.979, 0.001, 0.731], [6.024, 0.006, 2.094], [5.997, 2.022, 3.508], [3.984, 1.981, 4.917], [4.0, 0.005, 6.372], [5.997, 0.005, 7.801], [6.026, 1.908, 9.309], [3.984, 1.986, 10.645], [4.023, 3.995, 0.732], [5.999, 3.992, 2.117], [6.002, 5.97, 3.501], [3.984, 6.009, 4.917], [3.909, 3.991, 6.297], [5.999, 3.989, 7.798], [5.998, 6.081, 9.285], [3.982, 6.005, 10.645]]}}, "second_layer": {"material": "Ge", "cell": "four atoms", "unstrained_a_by_Vegards_law_A": 5.65, "mean_strain_in_plane_percent": 0.0, "strain_along_growth_axis_percent": 0.0, "mean_tensile_stress_in_plane_GPa": -0.0, "mean_bond_lengths_A": {"Ge–Ge": 2.447}, "band_gap_eV": {"HSE06": 0.812, "HSE06 with spin–orbit coupling": 0.716}, "HSE06_valleys_above_conduction_edge_eV": {"L": [-0.0, -0.0, 0.0, 0.0], "Γ": [0.09], "Δ": [0.24, 0.24, 0.24], "X": [0.44, 0.44, 0.44]}, "r2SCAN_splitting_of_top_two_valence_bands_eV": 0.0, "structure_before_relaxing": {"cell_A": [[3.995, 0.0, 0.0], [0.0, 3.995, 0.0], [0.0, 0.0, 5.65]], "symbols": ["Ge", "Ge", "Ge", "Ge"], "positions_A": [[0.0, 0.0, 0.706], [1.998, 0.0, 2.119], [1.998, 1.998, 3.531], [0.0, 1.998, 4.944]]}, "structure_after_relaxing": {"cell_A": [[3.995, 0.0, 0.0], [0.0, 3.995, 0.0], [0.0, 0.0, 5.65]], "symbols": ["Ge", "Ge", "Ge", "Ge"], "positions_A": [[0.0, 0.0, 0.706], [1.998, 0.0, 2.119], [1.998, 1.998, 3.531], [0.0, 1.998, 4.944]]}}, "superlattice_before_relaxing": {"cell_A": [[7.99, 0.0, 0.0], [0.0, 7.99, 0.0], [0.0, 0.0, 33.935]], "symbols": ["Si", "Ge", "Ge", "Ge", "Ge", "Ge", "Ge", "Si", "Ge", "Ge", "Ge", "Ge", "Ge", "Ge", "Ge", "Ge", "Ge", "Ge", "Ge", "Ge", "Ge", "Ge", "Ge", "Ge", "Ge", "Si", "Ge", "Ge", "Ge", "Sn", "Ge", "Ge", "Si", "Ge", "Ge", "Ge", "Ge", "Ge", "Ge", "Ge", "Ge", "Ge", "Ge", "Ge", "Ge", "Si", "Ge", "Ge", "Ge", "Ge", "Ge", "Ge", "Ge", "Ge", "Ge", "Ge", "Ge", "Ge", "Ge", "Ge", "Ge", "Ge", "Ge", "Ge", "Ge", "Ge", "Ge", "Ge", "Ge", "Ge", "Ge", "Ge", "Ge", "Ge", "Ge", "Ge", "Ge", "Ge", "Ge", "Ge", "Ge", "Ge", "Ge", "Ge", "Ge", "Ge", "Ge", "Ge", "Ge", "Ge", "Ge", "Ge", "Ge", "Ge", "Ge", "Ge"], "positions_A": [[0.015, 0.026, 0.707], [1.965, 0.005, 2.093], [1.994, 1.977, 3.509], [0.012, 1.985, 4.924], [7.987, 0.0, 6.367], [1.994, 0.004, 7.791], [1.966, 1.996, 9.233], [0.011, 1.96, 10.668], [7.964, 3.967, 0.71], [1.994, 3.991, 2.118], [1.989, 6.015, 3.502], [0.012, 6.006, 4.924], [0.084, 3.995, 6.291], [1.988, 3.989, 7.788], [1.992, 5.992, 9.208], [0.013, 6.031, 10.668], [3.979, 0.001, 0.731], [6.024, 0.006, 2.094], [5.997, 2.022, 3.508], [3.984, 1.981, 4.917], [4.0, 0.005, 6.372], [5.997, 0.005, 7.801], [6.026, 1.908, 9.309], [3.984, 1.986, 10.645], [4.023, 3.995, 0.732], [5.999, 3.992, 2.117], [6.002, 5.97, 3.501], [3.984, 6.009, 4.917], [3.909, 3.991, 6.297], [5.999, 3.989, 7.798], [5.998, 6.081, 9.285], [3.982, 6.005, 10.645], [0.015, 0.026, 12.031], [1.965, 0.005, 13.416], [1.994, 1.977, 14.833], [0.012, 1.985, 16.247], [7.964, 3.967, 12.034], [1.994, 3.991, 13.441], [1.989, 6.015, 14.826], [0.012, 6.006, 16.247], [3.979, 0.001, 12.054], [6.024, 0.006, 13.417], [5.997, 2.022, 14.831], [3.984, 1.981, 16.24], [4.023, 3.995, 12.055], [5.999, 3.992, 13.44], [6.002, 5.97, 14.824], [3.984, 6.009, 16.24], [7.99, 7.99, 17.691], [1.998, 7.99, 19.104], [1.998, 1.998, 20.516], [7.99, 1.998, 21.928], [7.99, 7.99, 23.341], [1.998, 7.99, 24.754], [1.998, 1.998, 26.166], [7.99, 1.998, 27.578], [7.99, 7.99, 28.991], [1.998, 7.99, 30.404], [1.998, 1.998, 31.816], [7.99, 1.998, 33.228], [7.99, 3.995, 17.691], [1.998, 3.995, 19.104], [1.998, 5.993, 20.516], [7.99, 5.993, 21.928], [7.99, 3.995, 23.341], [1.998, 3.995, 24.754], [1.998, 5.993, 26.166], [7.99, 5.993, 27.578], [7.99, 3.995, 28.991], [1.998, 3.995, 30.404], [1.998, 5.993, 31.816], [7.99, 5.993, 33.228], [3.995, 7.99, 17.691], [5.993, 7.99, 19.104], [5.993, 1.998, 20.516], [3.995, 1.998, 21.928], [3.995, 7.99, 23.341], [5.993, 7.99, 24.754], [5.993, 1.998, 26.166], [3.995, 1.998, 27.578], [3.995, 7.99, 28.991], [5.993, 7.99, 30.404], [5.993, 1.998, 31.816], [3.995, 1.998, 33.228], [3.995, 3.995, 17.691], [5.993, 3.995, 19.104], [5.993, 5.993, 20.516], [3.995, 5.993, 21.928], [3.995, 3.995, 23.341], [5.993, 3.995, 24.754], [5.993, 5.993, 26.166], [3.995, 5.993, 27.578], [3.995, 3.995, 28.991], [5.993, 3.995, 30.404], [5.993, 5.993, 31.816], [3.995, 5.993, 33.228]]}, "superlattice_after_relaxing": {"cell_A": [[7.99, 0.0, 0.0], [0.0, 7.99, 0.0], [0.0, 0.0, 33.935]], "symbols": ["Si", "Ge", "Ge", "Ge", "Ge", "Ge", "Ge", "Si", "Ge", "Ge", "Ge", "Ge", "Ge", "Ge", "Ge", "Ge", "Ge", "Ge", "Ge", "Ge", "Ge", "Ge", "Ge", "Ge", "Ge", "Si", "Ge", "Ge", "Ge", "Sn", "Ge", "Ge", "Si", "Ge", "Ge", "Ge", "Ge", "Ge", "Ge", "Ge", "Ge", "Ge", "Ge", "Ge", "Ge", "Si", "Ge", "Ge", "Ge", "Ge", "Ge", "Ge", "Ge", "Ge", "Ge", "Ge", "Ge", "Ge", "Ge", "Ge", "Ge", "Ge", "Ge", "Ge", "Ge", "Ge", "Ge", "Ge", "Ge", "Ge", "Ge", "Ge", "Ge", "Ge", "Ge", "Ge", "Ge", "Ge", "Ge", "Ge", "Ge", "Ge", "Ge", "Ge", "Ge", "Ge", "Ge", "Ge", "Ge", "Ge", "Ge", "Ge", "Ge", "Ge", "Ge", "Ge"], "positions_A": [[-0.013, -0.002, 0.692], [1.97, -0.002, 2.046], [1.993, 1.966, 3.488], [0.015, 1.981, 4.916], [7.987, 0.001, 6.367], [1.993, 0.005, 7.793], [1.965, 1.995, 9.237], [0.015, 1.956, 10.674], [7.959, 3.996, 0.735], [1.998, 3.996, 2.12], [1.995, 6.024, 3.494], [0.015, 6.009, 4.919], [0.086, 3.994, 6.286], [1.986, 3.987, 7.791], [1.992, 5.993, 9.21], [0.017, 6.034, 10.674], [4.007, -0.001, 0.688], [6.019, -0.001, 2.098], [5.996, 2.02, 3.506], [3.979, 1.977, 4.911], [3.998, 0.007, 6.376], [5.998, 0.006, 7.804], [6.026, 1.906, 9.317], [3.98, 1.983, 10.653], [4.026, 3.996, 0.732], [5.992, 3.996, 2.127], [5.994, 5.97, 3.511], [3.979, 6.012, 4.925], [3.905, 3.987, 6.296], [5.999, 3.988, 7.8], [5.997, 6.083, 9.292], [3.979, 6.009, 10.653], [0.026, 0.028, 12.045], [1.962, 0.007, 13.464], [1.992, 2.005, 14.868], [-0.01, 2.008, 16.267], [7.965, 3.966, 12.032], [1.992, 3.991, 13.441], [1.986, 5.988, 14.856], [-0.009, 5.984, 16.265], [3.969, 0.001, 12.074], [6.027, 0.007, 13.416], [5.999, 2.024, 14.824], [4.006, 2.001, 16.255], [4.022, 3.995, 12.057], [6.0, 3.991, 13.433], [6.007, 5.968, 14.812], [4.006, 5.991, 16.24], [7.982, 7.991, 17.669], [2.0, 7.989, 19.075], [2.001, 1.995, 20.498], [7.992, 1.997, 21.915], [7.991, 7.991, 23.333], [1.998, 7.991, 24.749], [1.999, 1.998, 26.163], [7.993, 1.996, 27.578], [7.994, 7.99, 28.995], [1.997, 7.99, 30.421], [1.991, 2.001, 31.837], [7.979, 1.977, 33.258], [7.986, 3.996, 17.687], [2.002, 3.997, 19.087], [2.0, 5.996, 20.5], [7.992, 5.994, 21.918], [7.992, 3.995, 23.332], [1.998, 3.995, 24.748], [1.999, 5.992, 26.162], [7.993, 5.994, 27.577], [7.992, 3.995, 28.989], [1.99, 3.995, 30.415], [1.991, 5.988, 31.837], [7.979, 6.012, 33.258], [4.005, 7.987, 17.663], [5.992, 7.989, 19.092], [5.991, 1.998, 20.505], [3.994, 1.996, 21.919], [3.995, 7.991, 23.335], [5.993, 7.991, 24.749], [5.992, 1.998, 26.165], [3.993, 1.999, 27.582], [3.991, 7.99, 28.996], [5.993, 7.99, 30.403], [5.998, 1.997, 31.817], [4.005, 2.007, 33.231], [4.0, 3.999, 17.668], [5.989, 3.997, 19.095], [5.992, 5.994, 20.508], [3.994, 5.995, 21.92], [3.995, 3.995, 23.333], [5.993, 3.995, 24.748], [5.992, 5.993, 26.165], [3.993, 5.991, 27.581], [3.993, 3.995, 29.001], [6.0, 3.995, 30.406], [5.999, 5.993, 31.816], [4.005, 5.983, 33.23]]}, "run_times": ["r²SCAN+rVV10 relaxation of a strained layer in VASP, 2 runs (4 to 32 atoms): 76 to 2,616 s each on 16 vCPUs (Intel Xeon).", "r²SCAN and HSE06 levels of a strained layer in VASP, 2 runs (4 to 32 atoms): 237 to 4,238 s each on 16 vCPUs (AMD EPYC, Intel Xeon).", "r²SCAN levels of a strained layer, without and with spin–orbit coupling, in VASP, 2 runs (4 to 32 atoms): 44 to 658 s each on 16 vCPUs (AMD EPYC).", "r²SCAN relaxation of the superlattice in VASP (96 atoms): 1,997 s on 60 vCPUs (AMD EPYC)."]}